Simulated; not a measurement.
{"formula": "CsHg2Br", "space_group": "P2_1/m", "property": "spin–orbit splittings at the band edges", "method": {"name": "r²SCAN with spin–orbit coupling", "program": "dft", "known_error": "In our tests on 11 semiconductors with no atom heavier than tellurium, r²SCAN's split-off energies were typically 5% under the measured ones (in Carrier and Wei, arXiv:cond-mat/0403409), while its gaps are usually too narrow, and its spin splittings have had only one test against measurement (Sakano et al., arXiv:1205.3005)."}, "notes": ["The bands, and so the gap, were made self-consistent with spin–orbit coupling, with no atom moved.", "The crystal has an inversion, which with time reversal keeps every level twofold, so no band's spins are split.", "Coordinates of k are in the reciprocal axes of the conventional cell.", "The remaining notes are on the crystal's structure and ground state.", "The gap in r²SCAN+rVV10 is typically 20 to 30% too narrow, by our tests.", "With spin–orbit coupling a gap in r²SCAN+rVV10 is usually too narrow, so it needn't be nearer the real one than the gap without."], "structure": {"cell": {"a": 6.976, "b": 5.111, "c": 8.428, "beta": 97.67}, "sites": [["Cs", "2e", 0.2308, 0.25, 0.3558], ["Hg", "2e", 0.1195, 0.25, 0.9013], ["Hg", "2e", 0.6161, 0.25, 0.9526], ["Br", "2e", 0.731, 0.25, 0.3581]], "relaxed_in": "r²SCAN+rVV10", "starting_structure": "a calculated one from the Alexandria database"}, "values": {"r²SCAN_gap_without_the_coupling_eV": 1.45, "r²SCAN_gap_with_the_coupling_eV": 1.32, "valence_top_at": "near k = (0.37, 0, −0.17)", "conduction_bottom_at": "near k = (0, 0.47, 0.5)", "valence_spin_splitting_meV": 0, "valence_spin_splitting_coefficient_α_eV_Å": 0, "conduction_spin_splitting_meV": 0, "conduction_spin_splitting_coefficient_α_eV_Å": 0}, "ground_state": {"method": "r²SCAN+rVV10", "program": "dft", "energy_above_hull_meV_per_atom": 153, "magnetic_order": "none"}, "notes_on_the_results": {"notes": ["Without the coupling, neither edge is a threefold level that lies clear of the other bands, so no split-off energy is given."]}, "run_times": {"this_property": ["r²SCAN single point, 2 runs (8 atoms): 9 s (36 k-points) and 17 s (144 k-points) on 4 vCPUs (Intel Xeon).", "r²SCAN single point with band energies, 3 runs (8 atoms, 36 k-points): from 8 s (bands at 8 k-points) to 23 s (bands at 78 k-points) on 4 vCPUs (Intel Xeon), summing to 42 s.", "r²SCAN+SOC single point with band energies (8 atoms, 36 k-points, with a search for the band edges over many further k-points): 18 s on 16 vCPUs (Intel Xeon).", "Together these used 9.3 vCPU-minutes."]}}